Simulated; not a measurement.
{"formula": "Y6Ir2In", "space_group": "Immm", "property": "Mössbauer parameters", "of": {"nucleus": "193Ir"}, "method": {"name": "r²SCAN", "program": "dft", "known_error": "These runs use's own PAW data, which differ from the ground state's."}, "notes": ["Spin–orbit coupling is left out, which can move the gradients at and beside Ir and In. In our tests it moved some heavy elements' by next to nothing, and Bi's in Bi₂Se₃ by over half.", "Where the asymmetry is near 1, the signs and Vzz's axis say little."], "structure": {"cell": {"a": 9.466, "b": 9.687, "c": 10.352}, "sites": [["Y", "8l", 0, 0.2959, 0.2382], ["Y", "8m", 0.1891, 0, 0.17], ["Y", "8n", 0.285, 0.3179, 0], ["Ir", "4g", 0, 0.1677, 0], ["Ir", "4i", 0, 0, 0.3727], ["In", "2b", 0, 0.5, 0.5], ["In", "2d", 0.5, 0, 0.5]], "relaxed_in": "r²SCAN", "starting_structure": "a calculated one from the Alexandria database"}, "values": {"sites": {"Ir1": {"isomer_shift_mm_per_s": 2.26, "quadrupole_splitting_mm_per_s": 6.46, "Vzz_1e21_V_per_m2": 40.6, "asymmetry": 0.44, "Vzz_axis": "along c"}, "Ir2": {"isomer_shift_mm_per_s": 2.34, "quadrupole_splitting_mm_per_s": 3.21, "Vzz_1e21_V_per_m2": 18.1, "asymmetry": 1.0}}, "mean_isomer_shift_mm_per_s": 2.3}, "ground_state": {"method": "r²SCAN", "program": "dft", "energy_above_hull_meV_per_atom": 19, "magnetic_order": "none"}, "notes_on_the_results": {"notes": ["The parameters are for atoms at rest. Velocities are for the γ ray of 73 keV. The splitting has the sign of eQVzz, for the ground level's tabulated quadrupole moment Q of +751 mb (Stone, IAEA, INDC(NDS)-0833, 2021). A site's number counts its element's sites in the structure's order.", "At Ir2 the asymmetry is so near 1 that the quadrupole splitting and Vzz have no sign.", "By Löwdin's projections in the DFT code, Ir1's d orbitals hold 8.15 electrons, and dxy + dx²−y² − (dxz + dyz)/2 − dz² is −0.03, with z along the axis of Vzz; Ir2's d orbitals hold 8.17 electrons, and dxy + dx²−y² − (dxz + dyz)/2 − dz² is −0.07, with z along the axis of Vzz. These counts move charge from anions to cations, so they compare only between sites with like neighbours, and to about 0.03 electron. A positive imbalance makes Vzz more positive, but uneven p orbitals, which aren't counted, often outweigh it.", "The isomer shift is against Ir metal, from the density at the nucleus by a straight line that is fitted to the measured shifts of 7 sites. So few sites make the known error itself unsure, and five of them are complex ions, which we calculated in salts of our own choice."]}, "run_times": {"this_property": ["r²SCAN single point with electric field gradients (18 atoms, 384 k-points): 1.7 min on 4 vCPUs (Intel Xeon).", "r²SCAN single point with electric field gradients on a coarser k-mesh as a check (18 atoms, 192 k-points): 34 s on 4 vCPUs (Intel Xeon).", "r²SCAN single point (18 atoms, 192 k-points): 23 s on 16 vCPUs (AMD EPYC).", "Together these used 15 vCPU-minutes."]}}